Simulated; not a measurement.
{"formula": "TiPd4Al", "space_group": "C2/m", "property": "optical response and colour of a metal", "method": {"name": "r²SCAN", "program": "dft", "known_error": "In our tests on 21 metals, its reflectance near 633 nm missed the measured one by 4 percentage points in the median, but by 19 to 28 in copper, TiN and AuAl₂, and in an earlier test by 38 in VN."}, "notes": ["The spectrum is that of independent particles, without local fields or spin–orbit coupling. The free electrons' damping isn't calculated, but taken as 0.1 eV. The transitions between bands are smeared by 0.1 eV, and their lifetimes, which would smooth peaks and dips, are left out.", "A reflectance is a flat surface's at normal incidence, and the colour is that of its mirror reflection in daylight. They and ε are means over polarisations. The film is free-standing and has that mean ε, and the sunlight is AM1.5G. The sphere is far smaller than the wavelength, and a value for a range is a mean over photon energy. The dip is the lowest clear local minimum from 390 to 750 nm, and its place is only rough.", "The lowest plasmon is taken as the first energy at which ε₁ rises through zero with an ε₂ under 2, or under 5 if that zero is sharp."], "structure": {"cell": {"a": 9.831, "b": 3.066, "c": 6.216, "beta": 108.39}, "sites": [["Ti", "2a", 0, 0, 0], ["Pd", "4i", 0.3432, 0, 0.1766], ["Pd", "4i", 0.3512, 0, 0.6689], ["Al", "2c", 0, 0, 0.5]], "relaxed_in": "r²SCAN", "starting_structure": "a calculated one from the Alexandria database"}, "values": {"unscreened_plasma_energy_of_free_electrons_eV": 4.32, "least_unscreened_plasma_energy_over_polarisations_eV": 3.78, "polarisation_of_plasmon_and_onset": "in the direction in which the crystal conducts best", "lowest_plasmon_eV": null, "interband_onset_eV": null, "reflectance_percent": {"450 nm": 56, "550 nm": 51, "633 nm": 53, "650 nm": 53}, "permittivity_at_633_nm": {"ε1": 2.7, "ε2": 20}, "dip_in_reflectance": {"wavelength_nm": 550, "reflectance_percent": 51}, "interband_ε2": {"0.5 eV": 68, "0.75 eV": 43, "1 eV": 33, "1.25 eV": 24, "1.5 eV": 19, "2 eV": 20, "3 eV": 17, "5 eV": 6.9}, "colour_CIELAB": {"L*": 77, "a*": 1, "b*": -4, "C*": 4}, "sunlight_absorbed_by_an_opaque_piece_percent": 42, "daylight_through_a_10_nm_film_percent": 22, "width_of_hyperbolic_range_eV": 0.0, "absorption_of_a_small_sphere_in_water_um2_per_um3": {"400 to 700 nm": 13, "700 to 1350 nm": 5.7}, "mean_interband_ε2_from_800_to_2500_nm": 35}, "ground_state": {"method": "r²SCAN", "program": "dft", "energy_above_hull_meV_per_atom": 47, "magnetic_order": "none"}, "notes_on_the_results": {"notes": ["The free electrons' plasma energy is 4.32 eV (5.1 at 6° from c, 4.0 along b and 3.8 nearly perpendicular to the bc plane). The plasmon is given for light polarised in the direction in which the crystal conducts best. That polarisation's ε₁ first rises through zero at 8.46 eV, but with an ε₂ of 2.8 that is too damped to count as a plasmon. With such a loss a zero counts only if its width is under a fifth of its energy, and this one's width is 5.93 eV. That polarisation has no plasmon up to 24 eV.", "For light polarised in the direction in which the crystal conducts best, the ε₂ of the transitions between bands is already over 1 at 0.3 eV, the lowest energy that is looked at, so no onset is given.", "At 633 nm, by axis, ε is −1.7 + 21i at 8° from c, 1.5 + 20i along b and 8.4 + 20i nearly perpendicular to the bc plane. Depending on the polarisation, the reflectance runs from 49 to 56%, a contrast of 6 points by the unrounded values.", "The absorption of a small sphere of it in water has no strong, clear peak between 0.5 and 5 eV, but rises to 77 μm² per μm³ by 5 eV. The sphere's plasmon needs ε₁ near −3.5 and a small ε₂.", "From 1.29 eV to 2.68 eV, ε₁ is negative for one polarisation and positive for another, and that is the widest of several such stretches. But to count as hyperbolic it has to be larger in size than ε₂ in both, and no such range is 0.05 eV wide. Within that stretch it comes nearest at 1.54 eV, where ε is −5.4 + 17i at 12° from c and 5.7 + 18i at 30° from a."]}, "run_times": {"this_property": ["r²SCAN single point with independent-particle optics (6 atoms, 784 k-points, 392-point k-mesh for the optics, 98 bands, k·p interpolation between the k-points): 99 s on 4 vCPUs (Intel Xeon)."]}}